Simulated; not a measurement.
{"formula": "C35H38O5", "space_group": "P1", "property": "refractive index and optical absorption", "method": {"name": "r²SCAN+rVV10 by independent particles, moved to HSE06's gap, without excitons, local fields, phonons or spin–orbit coupling", "program": "dft", "known_error": "In our tests on three crystals of molecules or rare-gas atoms the refractive index was 6 to 9% too high, partly because their relaxed cells are denser than the measured ones."}, "notes": ["Local fields, which are strong in a molecule or a molecular ion, would lower the index most along its bonds, and can halve the birefringence, though they hardly changed a carbonate's.", "The onsets rest on HSE06's gap, which is too narrow in such crystals, and leave out excitons, which lower a real edge and so take back much of that error, or reverse it. In our two tests, that gap lay 0.3 and 0.4 eV above the measured edge of absorption.", "Coordinates of k are in the reciprocal axes of the conventional cell.", "The remaining notes are on the crystal's structure and ground state.", "In a crystal of molecules, the gap in r²SCAN+rVV10 was typically 35 to 45% narrower than by G₀W₀ in our tests."], "values": {"refractive_index_at_long_wavelengths": 1.73, "electronic_permittivity": 3.01, "refractive_index_at_589_nm": 1.77, "refractive_index_at_589_nm_by_polarisation": {"at 42° from c": 1.7, "along a": 1.75, "at 46° from b": 1.85}, "birefringence_at_long_wavelengths": 0.14, "birefringence_at_589_nm": 0.154, "abbe_number": 30, "onset_of_direct_absorption_at_1_per_μm_eV": 5.07, "onset_above_band_gap_eV": 0.05, "onset_of_direct_absorption_at_10_per_μm_eV": 5.44, "direct_absorption_at_589_nm_per_μm": 0, "efficiency_of_an_ideal_solar_cell_0.5_μm_thick_by_direct_absorption_percent": 0.0}, "structure": {"cell": {"a": 8.031, "b": 9.713, "c": 9.805, "alpha": 79.74, "beta": 69.76, "gamma": 66.63}, "sites": [["C", "1a", 0, 0, 0], ["C", "1a", 0.0024, 0.144, 0.4316], ["C", "1a", 0.0701, 0.9386, 0.846], ["C", "1a", 0.0975, 0.2502, 0.4376], ["C", "1a", 0.1305, 0.3587, 0.1777], ["C", "1a", 0.1695, 0.9479, 0.0595], ["C", "1a", 0.1825, 0.8425, 0.1761], ["C", "1a", 0.1608, 0.7661, 0.8432], ["C", "1a", 0.2352, 0.2733, 0.2901], ["C", "1a", 0.2894, 0.7135, 0.6887], ["C", "1a", 0.3412, 0.7906, 0.2251], ["C", "1a", 0.3181, 1.0015, -0.0055], ["C", "1a", 0.3684, 0.542, 0.6901], ["C", "1a", 0.3735, 0.4686, 0.5779], ["C", "1a", 0.4404, 0.4547, 0.8009], ["C", "1a", 0.451, 0.3125, 0.5756], ["C", "1a", 0.4546, 0.7714, 0.6351], ["C", "1a", 0.4887, 0.8441, 0.1593], ["C", "1a", 0.4756, 0.9507, 0.0443], ["C", "1a", 0.4701, 0.8689, 0.5123], ["C", "1a", 0.5184, 0.299, 0.7986], ["C", "1a", 0.5243, 0.227, 0.6857], ["C", "1a", 0.595, 0.7254, 0.7041], ["C", "1a", 0.6259, 0.9143, 0.4563], ["C", "1a", 0.681, 0.401, 0.1096], ["C", "1a", 0.7507, 0.7704, 0.6487], ["C", "1a", 0.7561, 0.2449, 0.1085], ["C", "1a", 0.768, 0.8637, 0.5232], ["C", "1a", 0.7621, 0.4863, -0.003], ["C", "1a", 0.8452, 0.4949, 0.3852], ["C", "1a", 0.9121, 0.1714, 0.9935], ["C", "1a", 0.916, 0.4141, 0.8812], ["C", "1a", 0.9518, 0.4026, 0.4946], ["C", "1a", 0.978, 0.5033, 0.2361], ["C", "1a", 0.9885, 0.2585, 0.8788], ["H", "1a", 0.0243, 0.4672, 0.5164], ["H", "1a", 0.0098, 0.6543, 0.98], ["H", "1a", 0.0679, 0.8013, 0.2316], ["H", "1a", 0.0612, 0.2909, 0.1567], ["H", "1a", 0.1088, 0.0374, 0.387], ["H", "1a", 0.1069, 0.2067, 0.7857], ["H", "1a", 0.0786, 0.8624, 0.6263], ["H", "1a", 0.1807, 0.1985, 0.5139], ["H", "1a", 0.1752, 0.9855, 0.7747], ["H", "1a", 0.2271, 0.3806, 0.0739], ["H", "1a", 0.2468, 0.7241, 0.9176], ["H", "1a", 0.3136, 0.3377, 0.3033], ["H", "1a", 0.3458, 0.7122, 0.3185], ["H", "1a", 0.3108, 0.0858, 0.9059], ["H", "1a", 0.3145, 0.5346, 0.4928], ["H", "1a", 0.3406, 0.1656, 0.2469], ["H", "1a", 0.3627, 0.905, 0.4576], ["H", "1a", 0.4371, 0.5065, 0.8914], ["H", "1a", 0.4552, 0.2569, 0.4871], ["H", "1a", 0.577, 0.2346, 0.8845], ["H", "1a", 0.6114, 0.8046, 0.1984], ["H", "1a", 0.5864, 0.1057, 0.6825], ["H", "1a", 0.5873, 0.9965, -0.0036], ["H", "1a", 0.5594, 0.4565, 0.1997], ["H", "1a", 0.5876, 0.65, 0.7997], ["H", "1a", 0.6392, 0.9854, 0.3575], ["H", "1a", 0.6938, 0.179, 0.1971], ["H", "1a", 0.7058, 0.6077, -0.0005], ["H", "1a", 0.755, 0.4389, 0.3758], ["H", "1a", 0.753, 0.6079, 0.4207], ["H", "1a", 0.8608, 0.7301, 0.7017], ["H", "1a", 0.8471, 0.9213, 0.8333], ["H", "1a", 0.8477, 0.3886, 0.5976], ["H", "1a", 0.8913, 0.8964, 0.4778], ["H", "1a", 0.9025, 0.8424, 0.1107], ["H", "1a", 0.9162, 0.1221, 0.5405], ["H", "1a", 0.9086, 0.1899, 0.3629], ["H", "1a", 0.9813, 0.4788, 0.7928], ["O", "1a", 0.0129, 0.7077, 0.8852], ["O", "1a", 0.1773, 0.7667, 0.5922], ["O", "1a", 0.8527, 0.95, 0.0922], ["O", "1a", 0.9169, 0.9876, 0.7856], ["O", "1a", 0.9636, 0.6237, 0.166]], "relaxed_in": "r²SCAN+rVV10", "starting_structure": "a measured one from the Crystallography Open Database"}, "ground_state": {"method": "r²SCAN+rVV10", "program": "dft", "energy_above_hull_meV_per_atom": 156, "magnetic_order": "none"}, "notes_on_the_results": {"notes": ["Every transition is moved up by 0.95 eV, which makes the least direct gap 5.03 eV, as in HSE06. That is also its band gap, to within 0.02 eV.", "The transition across r²SCAN+rVV10's least direct gap, at the zone-boundary point k = (0.5, 0.5, 0.5), is weak: its Kane energy 2|p|²/m is 0.01 eV, as a mean over polarisations. The first transition at that point whose mean Kane energy is 1 eV or more lies 0.73 eV higher.", "Some polarisation reaches 1 per μm at 5.03 eV, and each has done so by 5.13 eV. But they don't all reach it at once until 5.37 eV.", "Up to 12 eV, the mean ε₂, smoothed by 0.1 eV, has peaks of 6.6 at 6.2 eV and 0.96 at 8.5 eV.", "The remaining notes are on the crystal's structure and ground state.", "Its volume ends 6% smaller than in the measured structure from which it began. The calculation leaves out thermal and zero-point expansion."]}, "run_times": {"this_property": ["HSE06 single point with band energies (78 atoms, 12 k-points, bands at 7 k-points): 63 s on 32 vCPUs (Intel Xeon).", "r²SCAN+rVV10 single point with independent-particle optics (78 atoms, 36 k-points, 275 bands, k·p interpolation between the k-points): 3.0 min on 16 vCPUs (Intel Xeon).", "r²SCAN+rVV10 single point with independent-particle optics (78 atoms, 36 k-points, 1 k-point for the optics, 112 empty bands): 77 s on 16 vCPUs (Intel Xeon).", "Together these used 1.7 vCPU-hours."]}}